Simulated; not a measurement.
{"material": "amorphous Ga₀.₈Sc₀.₂O₁.₅ on 4H-SiC", "family": "amorphous insulators on GaN and silicon carbide", "design": {"channel": "4H-SiC", "host": "Ga", "guest": "Sc", "share": 0.2, "nitrogen": 0}, "what": "one periodic stack of amorphous Ga₀.₈Sc₀.₂O₁.₅ and 4H-SiC(0001), with two interfaces", "formula": "Ga35Sc9C120H24O78Si120", "method": "Quenched from the melt with the learned potential PET-MAD, and partly relaxed in r²SCAN with the channel's inner planes held. The barriers use this stack's line-up, HSE06 edges for the channel, and dielectric-dependent PBE0 edges for the vibrating glass. The channel is two mirrored halves, whose backs are capped with hydrogen and face each other across a gap.", "check_against_measurements": {"summary": "Barriers for holes were compared with 18 photoemission values from three groups, mostly of simple oxides on GaN. A change of insulator within one group's values was 0.63 eV off, against 1.03 eV for predicting no change, but among the metal oxides alone it was hardly better than predicting no change. Barriers for electrons failed the same check (1.6 eV off, no better than no change), and oxynitrides, the interface's own dipole and the other properties are unchecked.", "properties": {"barrier for holes": {"bar": "missed, with an error in a change of 0.63 eV, where 0.5 was allowed and predicting no change gives 1.03", "least_change_taken_as_resolved": "0.65 eV"}}, "failed": {"barrier for electrons": "an error in a change of 1.63 eV, against a bar of 0.50 and 1.60 for predicting no change"}}, "known_limit": "Against 12 measured cases on GaN and SiC, ten of this method's conduction edges were within about 0.8 eV, as often high as low. MgO's was about 3 eV too low, and that of an oxide of Al and Ti 1.5 eV too high. So a change in the barrier for electrons between insulators was no better than predicting none.", "caveats": ["By our own rule, a cell is partly crystallised if its cations' strongest Bragg peak is over half a perfect crystal's. Glassy ones have 0.15 to 0.4 of it, and some lie between.", "The hybrid's gaps of these glasses can miss those of real films by about 2 eV either way. Silica's is 9.9 eV against a measured 8.9 (Afanas'ev and Stesmans, 2000), and MgO's barriers on GaN are 2.3 eV for holes and 0.1 for electrons, against a measured 1.2 and 2.8 (Supardan and colleagues, 2019)."], "quench_ps": 14.1, "partly_crystallised": false, "strongest_bragg_peak_of_the_cations": 0.191, "barriers_ev": {"electrons": -0.912, "holes": 2.923}, "r2scan_gap_at_one_k_point_ev": 1.562, "largest_force_left_ev_angstrom": 0.111, "structure_from_learned_potential": {"lattice_angstrom": [[9.228, 5.328, 0.0], [-9.228, 5.328, 0.0], [0.0, 0.0, 45.184]], "sites_fractional": [["Si", 0.0008, 0.5041, 0.6059], ["Si", 0.1649, 0.8311, 0.604], ["Si", 0.0033, 0.9991, 0.6081], ["Si", 0.1645, 0.3323, 0.6084], ["Si", 0.3356, 0.6696, 0.6061], ["Si", 0.3332, 0.1698, 0.6078], ["Si", 0.5022, 0.5022, 0.6065], ["Si", 0.6654, 0.8333, 0.6078], ["Si", 0.5011, 0.002, 0.607], ["Si", 0.6662, 0.3354, 0.6061], ["Si", 0.8306, 0.6677, 0.6055], ["Si", 0.8318, 0.1708, 0.6083], ["C", 0.1677, 0.6666, 0.5914], ["C", 0.3328, 0.0018, 0.5932], ["C", 0.1665, 0.1684, 0.5935], ["C", 0.3322, 0.499, 0.5938], ["C", 0.5016, 0.8358, 0.5925], ["C", 0.4996, 0.3343, 0.5926], ["C", 0.666, 0.6687, 0.5919], ["C", 0.835, 0.0026, 0.5949], ["C", 0.6669, 0.1691, 0.5925], ["C", 0.8332, 0.5016, 0.5924], ["C", 0.9985, 0.8329, 0.592], ["C", 0.0006, 0.3354, 0.5936], ["Si", 0.1669, 0.6664, 0.5503], ["Si", 0.3336, 0.0008, 0.5511], ["Si", 0.1666, 0.1672, 0.5514], ["Si", 0.3328, 0.4993, 0.5514], ["Si", 0.5006, 0.8339, 0.5511], ["Si", 0.4996, 0.3332, 0.551], ["Si", 0.6663, 0.6671, 0.5507], ["Si", 0.8336, 0.0006, 0.552], ["Si", 0.6668, 0.1669, 0.551], ["Si", 0.8331, 0.5001, 0.5507], ["Si", 0.9994, 0.8335, 0.5506], ["Si", 0.0002, 0.3333, 0.5514], ["C", 0.1667, 0.5, 0.537], ["C", 0.3333, 0.8333, 0.537], ["C", 0.1667, 1.0, 0.537], ["C", 0.3333, 0.3333, 0.537], ["C", 0.5, 0.6667, 0.537], ["C", 0.5, 0.1667, 0.537], ["C", 0.6667, 0.5, 0.537], ["C", 0.8333, 0.8333, 0.537], ["C", 0.6667, 1.0, 0.537], ["C", 0.8333, 0.3333, 0.537], ["C", 0.0, 0.6667, 0.537], ["C", 0.0, 0.1667, 0.537], ["Si", 0.1667, 0.5, 0.4951], ["Si", 0.3333, 0.8333, 0.4951], ["Si", 0.1667, 1.0, 0.4951], ["Si", 0.3333, 0.3333, 0.4951], ["Si", 0.5, 0.6667, 0.4951], ["Si", 0.5, 0.1667, 0.4951], ["Si", 0.6667, 0.5, 0.4951], ["Si", 0.8333, 0.8333, 0.4951], ["Si", 0.6667, 1.0, 0.4951], ["Si", 0.8333, 0.3333, 0.4951], ["Si", 0.0, 0.6667, 0.4951], ["Si", 0.0, 0.1667, 0.4951], ["C", 0.1667, 0.6667, 0.4811], ["C", 0.3333, 0.0, 0.4811], ["C", 0.1667, 0.1667, 0.4811], ["C", 0.3333, 0.5, 0.4811], ["C", 0.5, 0.8333, 0.4811], ["C", 0.5, 0.3333, 0.4811], ["C", 0.6667, 0.6667, 0.4811], ["C", 0.8333, 0.0, 0.4811], ["C", 0.6667, 0.1667, 0.4811], ["C", 0.8333, 0.5, 0.4811], ["C", 0.0, 0.8333, 0.4811], ["C", 0.0, 0.3333, 0.4811], ["Si", 0.1667, 0.6667, 0.4393], ["Si", 0.3333, 0.0, 0.4393], ["Si", 0.1667, 0.1667, 0.4393], ["Si", 0.3333, 0.5, 0.4393], ["Si", 0.5, 0.8333, 0.4393], ["Si", 0.5, 0.3333, 0.4393], ["Si", 0.6667, 0.6667, 0.4393], ["Si", 0.8333, 0.0, 0.4393], ["Si", 0.6667, 0.1667, 0.4393], ["Si", 0.8333, 0.5, 0.4393], ["Si", 0.0, 0.8333, 0.4393], ["Si", 0.0, 0.3333, 0.4393], ["C", 1.0, 0.5, 0.4255], ["C", 0.1667, 0.8333, 0.4255], ["C", 0.0, 0.0, 0.4255], ["C", 0.1667, 0.3333, 0.4255], ["C", 0.3333, 0.6667, 0.4255], ["C", 0.3333, 0.1667, 0.4255], ["C", 0.5, 0.5, 0.4255], ["C", 0.6667, 0.8333, 0.4255], ["C", 0.5, 1.0, 0.4255], ["C", 0.6667, 0.3333, 0.4255], ["C", 0.8333, 0.6667, 0.4255], ["C", 0.8333, 0.1667, 0.4255], ["Si", 1.0, 0.5, 0.3836], ["Si", 0.1667, 0.8333, 0.3836], ["Si", 0.0, 0.0, 0.3836], ["Si", 0.1667, 0.3333, 0.3836], ["Si", 0.3333, 0.6667, 0.3836], ["Si", 0.3333, 0.1667, 0.3836], ["Si", 0.5, 0.5, 0.3836], ["Si", 0.6667, 0.8333, 0.3836], ["Si", 0.5, 1.0, 0.3836], ["Si", 0.6667, 0.3333, 0.3836], ["Si", 0.8333, 0.6667, 0.3836], ["Si", 0.8333, 0.1667, 0.3836], ["C", 0.1667, 0.6667, 0.3696], ["C", 0.3333, 0.0, 0.3696], ["C", 0.1667, 0.1667, 0.3696], ["C", 0.3333, 0.5, 0.3696], ["C", 0.5, 0.8333, 0.3696], ["C", 0.5, 0.3333, 0.3696], ["C", 0.6667, 0.6667, 0.3696], ["C", 0.8333, 0.0, 0.3696], ["C", 0.6667, 0.1667, 0.3696], ["C", 0.8333, 0.5, 0.3696], ["C", 0.0, 0.8333, 0.3696], ["C", 0.0, 0.3333, 0.3696], ["H", 0.1667, 0.6667, 0.346], ["H", 0.3333, 0.0, 0.346], ["H", 0.1667, 0.1667, 0.346], ["H", 0.3333, 0.5, 0.346], ["H", 0.5, 0.8333, 0.346], ["H", 0.5, 0.3333, 0.346], ["H", 0.6667, 0.6667, 0.346], ["H", 0.8333, 0.0, 0.346], ["H", 0.6667, 0.1667, 0.346], ["H", 0.8333, 0.5, 0.346], ["H", 0.0, 0.8333, 0.346], ["H", 0.0, 0.3333, 0.346], ["Si", 0.9986, 0.5036, 0.9992], ["Si", 0.1683, 0.8394, 0.0027], ["Si", 0.0004, 0.0035, 0.0003], ["Si", 0.1612, 0.3328, 0.9976], ["Si", 0.332, 0.665, 0.0002], ["Si", 0.3357, 0.1703, 0.0003], ["Si", 0.5001, 0.5001, 0.9991], ["Si", 0.6712, 0.8369, 0.9993], ["Si", 0.5002, 0.0002, 0.9997], ["Si", 0.6655, 0.3352, 0.0001], ["Si", 0.8395, 0.6731, 0.9985], ["Si", 0.8324, 0.1661, 0.0009], ["C", 0.1658, 0.6686, 0.0138], ["C", 0.337, 0.0039, 0.0145], ["C", 0.1682, 0.1699, 0.0132], ["C", 0.3316, 0.498, 0.0131], ["C", 0.5015, 0.8342, 0.013], ["C", 0.5008, 0.335, 0.0143], ["C", 0.6693, 0.6686, 0.0124], ["C", 0.8336, 0.0016, 0.015], ["C", 0.6652, 0.1673, 0.0136], ["C", 0.8326, 0.503, 0.0132], ["C", 0.0003, 0.8361, 0.0148], ["C", 0.9982, 0.3362, 0.0134], ["Si", 0.1661, 0.6663, 0.0557], ["Si", 0.3344, 0.001, 0.0561], ["Si", 0.167, 0.1677, 0.0552], ["Si", 0.3327, 0.4989, 0.0551], ["Si", 0.5006, 0.8336, 0.0553], ["Si", 0.5001, 0.3337, 0.0557], ["Si", 0.6674, 0.667, 0.0549], ["Si", 0.8334, 0.0001, 0.056], ["Si", 0.6662, 0.1666, 0.0556], ["Si", 0.8331, 0.5007, 0.0553], ["Si", 0.9993, 0.8335, 0.056], ["Si", 0.0001, 0.3341, 0.0553], ["C", 0.1667, 0.5, 0.0695], ["C", 0.3333, 0.8333, 0.0695], ["C", 0.1667, 1.0, 0.0695], ["C", 0.3333, 0.3333, 0.0695], ["C", 0.5, 0.6667, 0.0695], ["C", 0.5, 0.1667, 0.0695], ["C", 0.6667, 0.5, 0.0695], ["C", 0.8333, 0.8333, 0.0695], ["C", 0.6667, 1.0, 0.0695], ["C", 0.8333, 0.3333, 0.0695], ["C", 0.0, 0.6667, 0.0695], ["C", 0.0, 0.1667, 0.0695], ["Si", 0.1667, 0.5, 0.1114], ["Si", 0.3333, 0.8333, 0.1114], ["Si", 0.1667, 1.0, 0.1114], ["Si", 0.3333, 0.3333, 0.1114], ["Si", 0.5, 0.6667, 0.1114], ["Si", 0.5, 0.1667, 0.1114], ["Si", 0.6667, 0.5, 0.1114], ["Si", 0.8333, 0.8333, 0.1114], ["Si", 0.6667, 1.0, 0.1114], ["Si", 0.8333, 0.3333, 0.1114], ["Si", 0.0, 0.6667, 0.1114], ["Si", 0.0, 0.1667, 0.1114], ["C", 0.1667, 0.6667, 0.1254], ["C", 0.3333, 0.0, 0.1254], ["C", 0.1667, 0.1667, 0.1254], ["C", 0.3333, 0.5, 0.1254], ["C", 0.5, 0.8333, 0.1254], ["C", 0.5, 0.3333, 0.1254], ["C", 0.6667, 0.6667, 0.1254], ["C", 0.8333, 0.0, 0.1254], ["C", 0.6667, 0.1667, 0.1254], ["C", 0.8333, 0.5, 0.1254], ["C", 0.0, 0.8333, 0.1254], ["C", 0.0, 0.3333, 0.1254], ["Si", 0.1667, 0.6667, 0.1672], ["Si", 0.3333, 0.0, 0.1672], ["Si", 0.1667, 0.1667, 0.1672], ["Si", 0.3333, 0.5, 0.1672], ["Si", 0.5, 0.8333, 0.1672], ["Si", 0.5, 0.3333, 0.1672], ["Si", 0.6667, 0.6667, 0.1672], ["Si", 0.8333, 0.0, 0.1672], ["Si", 0.6667, 0.1667, 0.1672], ["Si", 0.8333, 0.5, 0.1672], ["Si", 0.0, 0.8333, 0.1672], ["Si", 0.0, 0.3333, 0.1672], ["C", 1.0, 0.5, 0.181], ["C", 0.1667, 0.8333, 0.181], ["C", 0.0, 0.0, 0.181], ["C", 0.1667, 0.3333, 0.181], ["C", 0.3333, 0.6667, 0.181], ["C", 0.3333, 0.1667, 0.181], ["C", 0.5, 0.5, 0.181], ["C", 0.6667, 0.8333, 0.181], ["C", 0.5, 1.0, 0.181], ["C", 0.6667, 0.3333, 0.181], ["C", 0.8333, 0.6667, 0.181], ["C", 0.8333, 0.1667, 0.181], ["Si", 1.0, 0.5, 0.2229], ["Si", 0.1667, 0.8333, 0.2229], ["Si", 0.0, 0.0, 0.2229], ["Si", 0.1667, 0.3333, 0.2229], ["Si", 0.3333, 0.6667, 0.2229], ["Si", 0.3333, 0.1667, 0.2229], ["Si", 0.5, 0.5, 0.2229], ["Si", 0.6667, 0.8333, 0.2229], ["Si", 0.5, 1.0, 0.2229], ["Si", 0.6667, 0.3333, 0.2229], ["Si", 0.8333, 0.6667, 0.2229], ["Si", 0.8333, 0.1667, 0.2229], ["C", 0.1667, 0.6667, 0.2369], ["C", 0.3333, 0.0, 0.2369], ["C", 0.1667, 0.1667, 0.2369], ["C", 0.3333, 0.5, 0.2369], ["C", 0.5, 0.8333, 0.2369], ["C", 0.5, 0.3333, 0.2369], ["C", 0.6667, 0.6667, 0.2369], ["C", 0.8333, 0.0, 0.2369], ["C", 0.6667, 0.1667, 0.2369], ["C", 0.8333, 0.5, 0.2369], ["C", 0.0, 0.8333, 0.2369], ["C", 0.0, 0.3333, 0.2369], ["H", 0.1667, 0.6667, 0.2605], ["H", 0.3333, 0.0, 0.2605], ["H", 0.1667, 0.1667, 0.2605], ["H", 0.3333, 0.5, 0.2605], ["H", 0.5, 0.8333, 0.2605], ["H", 0.5, 0.3333, 0.2605], ["H", 0.6667, 0.6667, 0.2605], ["H", 0.8333, 0.0, 0.2605], ["H", 0.6667, 0.1667, 0.2605], ["H", 0.8333, 0.5, 0.2605], ["H", 0.0, 0.8333, 0.2605], ["H", 0.0, 0.3333, 0.2605], ["O", 0.3659, 0.719, 0.8045], ["O", 0.9939, 0.0033, 0.9648], ["O", 0.6043, 0.8652, 0.7547], ["O", 0.1553, 0.813, 0.6403], ["Sc", 0.007, 0.0383, 0.884], ["O", 0.8307, 0.3316, 0.849], ["Ga", 0.1692, 0.2205, 0.6806], ["Ga", 0.5014, 0.4992, 0.7188], ["O", 0.2056, 0.1094, 0.8602], ["O", 0.851, 0.2808, 0.9163], ["O", 0.4124, 0.1321, 0.9106], ["O", 0.8271, 0.192, 0.6443], ["O", 0.5175, 0.791, 0.9157], ["O", 0.8536, 0.5265, 0.7932], ["Ga", 0.0457, 0.7597, 0.9366], ["O", 0.3215, 0.4584, 0.7432], ["Ga", 0.2416, 0.7304, 0.6659], ["Ga", 0.1089, 0.9119, 0.6687], ["O", 0.6849, 0.0532, 0.6988], ["O", 0.4457, 0.0099, 0.7435], ["O", 0.6897, 0.7026, 0.805], ["O", 0.1862, 0.1646, 0.7904], ["O", 0.2824, 0.7313, 0.7457], ["Ga", 0.5505, 0.1189, 0.8178], ["Sc", 0.6916, 0.2443, 0.8835], ["O", 0.5478, 0.2171, 0.691], ["O", 0.6331, 0.0407, 0.8898], ["Ga", 0.1534, 0.6929, 0.882], ["Ga", 0.0688, 0.9648, 0.7791], ["Sc", 0.4279, 0.5897, 0.8231], ["O", 0.8133, 0.6083, 0.8518], ["O", 0.9734, 0.745, 0.6929], ["O", 0.4366, 0.4293, 0.8], ["Ga", 0.0302, 0.3896, 0.6683], ["O", 0.5172, 0.5049, 0.6426], ["O", 0.6637, 0.3374, 0.9634], ["Ga", 0.6758, 0.6835, 0.6651], ["O", 0.991, 0.5171, 0.9627], ["O", 0.6598, 0.8193, 0.6437], ["Ga", 0.2634, 0.8838, 0.7284], ["Sc", 0.631, 0.4731, 0.7841], ["O", 0.8222, 0.1565, 0.9648], ["O", 0.6825, 0.0494, 0.8256], ["O", 0.2292, 0.5774, 0.8971], ["O", 0.178, 0.8648, 0.9665], ["O", 0.5169, 0.1801, 0.8533], ["O", 0.3362, 0.6745, 0.6418], ["Ga", 0.6287, 0.8674, 0.7112], ["O", 0.6272, 0.2753, 0.7935], ["O", 0.32, 0.6515, 0.9651], ["O", 0.687, 0.8491, 0.963], ["O", 0.6498, 0.5226, 0.6901], ["Ga", 0.2411, 0.4116, 0.8874], ["O", 0.1181, 0.8964, 0.7467], ["Ga", 0.33, 0.7049, 0.9284], ["O", 0.273, 0.8731, 0.8608], ["Ga", 0.3405, 0.0058, 0.9429], ["Ga", 0.8504, 0.7769, 0.8305], ["O", 0.1669, 0.5662, 0.6913], ["O", 0.6632, 0.3382, 0.643], ["O", 0.7707, 0.8253, 0.7006], ["Ga", 0.8299, 0.4096, 0.9392], ["O", 0.014, 0.8868, 0.9129], ["O", 0.3359, 0.1842, 0.6441], ["O", 0.2682, 0.8851, 0.6888], ["Ga", 0.9533, 0.8782, 0.7181], ["O", 0.2457, 0.8175, 0.9187], ["Sc", 0.4902, 0.3466, 0.9347], ["O", 0.9771, 0.6171, 0.9057], ["O", 0.0879, 0.6163, 0.8436], ["O", 0.4197, 0.4529, 0.9039], ["O", 0.5025, 0.4869, 0.9635], ["O", 0.1122, 0.041, 0.6982], ["O", 0.3607, 0.3476, 0.6926], ["O", 0.8671, 0.6965, 0.9615], ["O", 0.3514, 0.1698, 0.9637], ["O", 0.0023, 0.5158, 0.6426], ["Ga", 0.3254, 0.322, 0.7677], ["O", 0.136, 0.3214, 0.9621], ["Ga", 0.344, 0.0658, 0.8727], ["Sc", 0.655, 0.9146, 0.8607], ["O", 0.5083, 0.0098, 0.6427], ["Ga", 0.2918, 0.5925, 0.722], ["Ga", 0.8513, 0.8611, 0.9398], ["O", 0.0345, 0.8502, 0.8124], ["Ga", 0.1863, 0.2245, 0.8312], ["O", 0.1454, 0.3242, 0.6459], ["Ga", 0.8145, 0.3429, 0.7781], ["Ga", 0.5424, 0.6477, 0.8993], ["Ga", 0.494, 0.3344, 0.6661], ["Ga", 0.8775, 0.208, 0.8268], ["O", 0.9982, 0.1565, 0.8431], ["O", 0.0291, 0.2607, 0.6994], ["O", 0.8212, 0.6629, 0.642], ["Ga", 0.8467, 0.2205, 0.7124], ["O", 0.3909, 0.9686, 0.8003], ["O", 0.6928, 0.416, 0.9085], ["Sc", 0.666, 0.9986, 0.9335], ["O", 0.1001, 0.2428, 0.9027], ["O", 0.4846, 0.323, 0.7479], ["O", 0.7263, 0.7011, 0.9108], ["Sc", 0.2218, 0.7977, 0.8196], ["Ga", 0.9813, 0.2179, 0.936], ["Ga", 0.4381, 0.858, 0.7716], ["O", 0.2692, 0.4133, 0.8462], ["O", 0.947, 0.3046, 0.7926], ["Ga", 0.6507, 0.1574, 0.6646], ["O", 0.8312, 0.8897, 0.8585], ["O", 0.7485, 0.2631, 0.7419], ["Ga", 0.5482, 0.1981, 0.7312], ["O", 0.6451, 0.6006, 0.7496], ["O", 0.5272, 0.6965, 0.8598], ["O", 0.8609, 0.3691, 0.6887], ["O", 0.8984, 0.9164, 0.7575], ["O", 0.4951, 0.9961, 0.962], ["Ga", 0.8986, 0.5115, 0.8324], ["Sc", 0.8472, 0.5418, 0.6747], ["Ga", 0.8048, 0.6048, 0.8928], ["O", 0.8532, 0.0177, 0.917], ["O", 0.4802, 0.6733, 0.7054], ["O", 0.0256, 0.9936, 0.6436], ["Ga", 0.709, 0.7791, 0.7667]]}, "structure_after_r2scan": {"lattice_angstrom": [[9.228, 5.328, 0.0], [-9.228, 5.328, 0.0], [0.0, 0.0, 45.184]], "sites_fractional": [["Si", 0.9994, 0.5018, 0.6058], ["Si", 0.1631, 0.8288, 0.6041], ["Si", 0.0031, 0.9982, 0.6083], ["Si", 0.1626, 0.3294, 0.6078], ["Si", 0.3335, 0.6672, 0.6064], ["Si", 0.3315, 0.1667, 0.6072], ["Si", 0.4993, 0.4991, 0.6062], ["Si", 0.6635, 0.8301, 0.608], ["Si", 0.4998, 0.9995, 0.607], ["Si", 0.6641, 0.3327, 0.6059], ["Si", 0.8285, 0.6648, 0.6056], ["Si", 0.8306, 0.1681, 0.6076], ["C", 0.166, 0.6646, 0.5916], ["C", 0.3312, 0.999, 0.5933], ["C", 0.1652, 0.166, 0.5932], ["C", 0.3305, 0.4971, 0.5938], ["C", 0.5, 0.8333, 0.5928], ["C", 0.4982, 0.332, 0.5925], ["C", 0.6642, 0.666, 0.592], ["C", 0.8338, 0.0001, 0.5952], ["C", 0.6655, 0.1669, 0.5925], ["C", 0.8319, 0.4994, 0.5927], ["C", 0.9967, 0.8313, 0.5924], ["C", 0.999, 0.3336, 0.5934], ["Si", 0.1667, 0.666, 0.5503], ["Si", 0.3333, 0.0001, 0.5511], ["Si", 0.1663, 0.1667, 0.5513], ["Si", 0.3326, 0.4991, 0.5513], ["Si", 0.5003, 0.8334, 0.5511], ["Si", 0.4995, 0.3328, 0.5508], ["Si", 0.666, 0.6667, 0.5507], ["Si", 0.8334, 1.0, 0.552], ["Si", 0.6665, 0.1666, 0.5509], ["Si", 0.833, 0.4997, 0.5507], ["Si", 0.999, 0.8333, 0.5507], ["Si", 1.0, 0.3333, 0.5512], ["C", 0.1667, 0.5, 0.537], ["C", 0.3333, 0.8333, 0.537], ["C", 0.1667, 1.0, 0.537], ["C", 0.3333, 0.3333, 0.537], ["C", 0.5, 0.6667, 0.537], ["C", 0.5, 0.1667, 0.537], ["C", 0.6667, 0.5, 0.537], ["C", 0.8333, 0.8333, 0.537], ["C", 0.6667, 1.0, 0.537], ["C", 0.8333, 0.3333, 0.537], ["C", 0.0, 0.6667, 0.537], ["C", 0.0, 0.1667, 0.537], ["Si", 0.1667, 0.5, 0.4951], ["Si", 0.3333, 0.8333, 0.4951], ["Si", 0.1667, 1.0, 0.4951], ["Si", 0.3333, 0.3333, 0.4951], ["Si", 0.5, 0.6667, 0.4951], ["Si", 0.5, 0.1667, 0.4951], ["Si", 0.6667, 0.5, 0.4951], ["Si", 0.8333, 0.8333, 0.4951], ["Si", 0.6667, 1.0, 0.4951], ["Si", 0.8333, 0.3333, 0.4951], ["Si", 0.0, 0.6667, 0.4951], ["Si", 0.0, 0.1667, 0.4951], ["C", 0.1667, 0.6667, 0.4811], ["C", 0.3333, 0.0, 0.4811], ["C", 0.1667, 0.1667, 0.4811], ["C", 0.3333, 0.5, 0.4811], ["C", 0.5, 0.8333, 0.4811], ["C", 0.5, 0.3333, 0.4811], ["C", 0.6667, 0.6667, 0.4811], ["C", 0.8333, 0.0, 0.4811], ["C", 0.6667, 0.1667, 0.4811], ["C", 0.8333, 0.5, 0.4811], ["C", 0.0, 0.8333, 0.4811], ["C", 0.0, 0.3333, 0.4811], ["Si", 0.1667, 0.6667, 0.4393], ["Si", 0.3333, 0.0, 0.4393], ["Si", 0.1667, 0.1667, 0.4393], ["Si", 0.3333, 0.5, 0.4393], ["Si", 0.5, 0.8333, 0.4393], ["Si", 0.5, 0.3333, 0.4393], ["Si", 0.6667, 0.6667, 0.4393], ["Si", 0.8333, 0.0, 0.4393], ["Si", 0.6667, 0.1667, 0.4393], ["Si", 0.8333, 0.5, 0.4393], ["Si", 0.0, 0.8333, 0.4393], ["Si", 0.0, 0.3333, 0.4393], ["C", 1.0, 0.5, 0.4255], ["C", 0.1667, 0.8333, 0.4255], ["C", 0.0, 0.0, 0.4255], ["C", 0.1667, 0.3333, 0.4255], ["C", 0.3333, 0.6667, 0.4255], ["C", 0.3333, 0.1667, 0.4255], ["C", 0.5, 0.5, 0.4255], ["C", 0.6667, 0.8333, 0.4255], ["C", 0.5, 1.0, 0.4255], ["C", 0.6667, 0.3333, 0.4255], ["C", 0.8333, 0.6667, 0.4255], ["C", 0.8333, 0.1667, 0.4255], ["Si", 1.0, 0.5, 0.3836], ["Si", 0.1667, 0.8333, 0.3836], ["Si", 0.0, 0.0, 0.3836], ["Si", 0.1667, 0.3333, 0.3836], ["Si", 0.3333, 0.6667, 0.3836], ["Si", 0.3333, 0.1667, 0.3836], ["Si", 0.5, 0.5, 0.3836], ["Si", 0.6667, 0.8333, 0.3836], ["Si", 0.5, 1.0, 0.3836], ["Si", 0.6667, 0.3333, 0.3836], ["Si", 0.8333, 0.6667, 0.3836], ["Si", 0.8333, 0.1667, 0.3836], ["C", 0.1667, 0.6667, 0.3696], ["C", 0.3333, 0.0, 0.3696], ["C", 0.1667, 0.1667, 0.3696], ["C", 0.3333, 0.5, 0.3696], ["C", 0.5, 0.8333, 0.3696], ["C", 0.5, 0.3333, 0.3696], ["C", 0.6667, 0.6667, 0.3696], ["C", 0.8333, 0.0, 0.3696], ["C", 0.6667, 0.1667, 0.3696], ["C", 0.8333, 0.5, 0.3696], ["C", 0.0, 0.8333, 0.3696], ["C", 0.0, 0.3333, 0.3696], ["H", 0.1667, 0.6667, 0.346], ["H", 0.3333, 0.0, 0.346], ["H", 0.1667, 0.1667, 0.346], ["H", 0.3333, 0.5, 0.346], ["H", 0.5, 0.8333, 0.346], ["H", 0.5, 0.3333, 0.346], ["H", 0.6667, 0.6667, 0.346], ["H", 0.8333, 0.0, 0.346], ["H", 0.6667, 0.1667, 0.346], ["H", 0.8333, 0.5, 0.346], ["H", 0.0, 0.8333, 0.346], ["H", 0.0, 0.3333, 0.346], ["Si", 0.9997, 0.5012, 0.9995], ["Si", 0.1681, 0.8368, 0.0022], ["Si", 0.0007, 0.0013, 0.0007], ["Si", 0.1669, 0.3331, 0.9989], ["Si", 0.3322, 0.6637, 0.0], ["Si", 0.3357, 0.1675, 0.0004], ["Si", 0.5009, 0.4993, 0.9991], ["Si", 0.6697, 0.8344, 0.9992], ["Si", 0.5007, 0.998, 0.9992], ["Si", 0.6668, 0.3353, 0.9997], ["Si", 0.8379, 0.6697, 0.9995], ["Si", 0.8361, 0.1663, 0.0005], ["C", 0.1662, 0.6674, 0.0136], ["C", 0.3368, 0.0013, 0.0141], ["C", 0.1688, 0.1671, 0.0136], ["C", 0.334, 0.4987, 0.0135], ["C", 0.5012, 0.8327, 0.0129], ["C", 0.501, 0.3334, 0.014], ["C", 0.6691, 0.6672, 0.0127], ["C", 0.8342, 0.0002, 0.0146], ["C", 0.6673, 0.1667, 0.0126], ["C", 0.8338, 0.5013, 0.0134], ["C", 0.0008, 0.8349, 0.0145], ["C", 0.0011, 0.3354, 0.0135], ["Si", 0.166, 0.6661, 0.0557], ["Si", 0.3344, 0.0004, 0.0559], ["Si", 0.1671, 0.1669, 0.0555], ["Si", 0.3333, 0.4992, 0.0553], ["Si", 0.5005, 0.8333, 0.0552], ["Si", 0.5, 0.3333, 0.0556], ["Si", 0.6671, 0.6667, 0.0551], ["Si", 0.8333, 0.9999, 0.0559], ["Si", 0.6665, 0.1664, 0.0553], ["Si", 0.8331, 0.5003, 0.0555], ["Si", 0.9996, 0.8335, 0.0561], ["Si", 0.0003, 0.3339, 0.0554], ["C", 0.1667, 0.5, 0.0695], ["C", 0.3333, 0.8333, 0.0695], ["C", 0.1667, 1.0, 0.0695], ["C", 0.3333, 0.3333, 0.0695], ["C", 0.5, 0.6667, 0.0695], ["C", 0.5, 0.1667, 0.0695], ["C", 0.6667, 0.5, 0.0695], ["C", 0.8333, 0.8333, 0.0695], ["C", 0.6667, 1.0, 0.0695], ["C", 0.8333, 0.3333, 0.0695], ["C", 0.0, 0.6667, 0.0695], ["C", 0.0, 0.1667, 0.0695], ["Si", 0.1667, 0.5, 0.1114], ["Si", 0.3333, 0.8333, 0.1114], ["Si", 0.1667, 1.0, 0.1114], ["Si", 0.3333, 0.3333, 0.1114], ["Si", 0.5, 0.6667, 0.1114], ["Si", 0.5, 0.1667, 0.1114], ["Si", 0.6667, 0.5, 0.1114], ["Si", 0.8333, 0.8333, 0.1114], ["Si", 0.6667, 1.0, 0.1114], ["Si", 0.8333, 0.3333, 0.1114], ["Si", 0.0, 0.6667, 0.1114], ["Si", 0.0, 0.1667, 0.1114], ["C", 0.1667, 0.6667, 0.1254], ["C", 0.3333, 0.0, 0.1254], ["C", 0.1667, 0.1667, 0.1254], ["C", 0.3333, 0.5, 0.1254], ["C", 0.5, 0.8333, 0.1254], ["C", 0.5, 0.3333, 0.1254], ["C", 0.6667, 0.6667, 0.1254], ["C", 0.8333, 0.0, 0.1254], ["C", 0.6667, 0.1667, 0.1254], ["C", 0.8333, 0.5, 0.1254], ["C", 0.0, 0.8333, 0.1254], ["C", 0.0, 0.3333, 0.1254], ["Si", 0.1667, 0.6667, 0.1672], ["Si", 0.3333, 0.0, 0.1672], ["Si", 0.1667, 0.1667, 0.1672], ["Si", 0.3333, 0.5, 0.1672], ["Si", 0.5, 0.8333, 0.1672], ["Si", 0.5, 0.3333, 0.1672], ["Si", 0.6667, 0.6667, 0.1672], ["Si", 0.8333, 0.0, 0.1672], ["Si", 0.6667, 0.1667, 0.1672], ["Si", 0.8333, 0.5, 0.1672], ["Si", 0.0, 0.8333, 0.1672], ["Si", 0.0, 0.3333, 0.1672], ["C", 1.0, 0.5, 0.181], ["C", 0.1667, 0.8333, 0.181], ["C", 0.0, 0.0, 0.181], ["C", 0.1667, 0.3333, 0.181], ["C", 0.3333, 0.6667, 0.181], ["C", 0.3333, 0.1667, 0.181], ["C", 0.5, 0.5, 0.181], ["C", 0.6667, 0.8333, 0.181], ["C", 0.5, 1.0, 0.181], ["C", 0.6667, 0.3333, 0.181], ["C", 0.8333, 0.6667, 0.181], ["C", 0.8333, 0.1667, 0.181], ["Si", 1.0, 0.5, 0.2229], ["Si", 0.1667, 0.8333, 0.2229], ["Si", 0.0, 0.0, 0.2229], ["Si", 0.1667, 0.3333, 0.2229], ["Si", 0.3333, 0.6667, 0.2229], ["Si", 0.3333, 0.1667, 0.2229], ["Si", 0.5, 0.5, 0.2229], ["Si", 0.6667, 0.8333, 0.2229], ["Si", 0.5, 1.0, 0.2229], ["Si", 0.6667, 0.3333, 0.2229], ["Si", 0.8333, 0.6667, 0.2229], ["Si", 0.8333, 0.1667, 0.2229], ["C", 0.1667, 0.6667, 0.2369], ["C", 0.3333, 0.0, 0.2369], ["C", 0.1667, 0.1667, 0.2369], ["C", 0.3333, 0.5, 0.2369], ["C", 0.5, 0.8333, 0.2369], ["C", 0.5, 0.3333, 0.2369], ["C", 0.6667, 0.6667, 0.2369], ["C", 0.8333, 0.0, 0.2369], ["C", 0.6667, 0.1667, 0.2369], ["C", 0.8333, 0.5, 0.2369], ["C", 0.0, 0.8333, 0.2369], ["C", 0.0, 0.3333, 0.2369], ["H", 0.1667, 0.6667, 0.2605], ["H", 0.3333, 0.0, 0.2605], ["H", 0.1667, 0.1667, 0.2605], ["H", 0.3333, 0.5, 0.2605], ["H", 0.5, 0.8333, 0.2605], ["H", 0.5, 0.3333, 0.2605], ["H", 0.6667, 0.6667, 0.2605], ["H", 0.8333, 0.0, 0.2605], ["H", 0.6667, 0.1667, 0.2605], ["H", 0.8333, 0.5, 0.2605], ["H", 0.0, 0.8333, 0.2605], ["H", 0.0, 0.3333, 0.2605], ["O", 0.3425, 0.681, 0.8051], ["O", 0.9925, 0.0005, 0.9641], ["O", 0.586, 0.8378, 0.7553], ["O", 0.1462, 0.8032, 0.6402], ["Sc", 0.9789, 0.0036, 0.8839], ["O", 0.7884, 0.293, 0.8497], ["Ga", 0.1526, 0.1945, 0.6779], ["Ga", 0.4814, 0.4771, 0.7181], ["O", 0.1698, 0.0653, 0.8596], ["O", 0.7719, 0.2289, 0.9164], ["O", 0.3926, 0.0968, 0.9087], ["O", 0.8282, 0.1905, 0.6439], ["O", 0.5029, 0.7716, 0.9134], ["O", 0.8268, 0.4891, 0.794], ["Ga", 0.0323, 0.7316, 0.9371], ["O", 0.3006, 0.4305, 0.7433], ["Ga", 0.2115, 0.6971, 0.6652], ["Ga", 0.0965, 0.8929, 0.6694], ["O", 0.6717, 0.0328, 0.6987], ["O", 0.4307, 0.9819, 0.743], ["O", 0.6694, 0.6687, 0.8046], ["O", 0.1611, 0.1346, 0.7907], ["O", 0.2598, 0.7003, 0.7464], ["Ga", 0.5182, 0.0785, 0.8164], ["Sc", 0.6341, 0.2088, 0.8832], ["O", 0.5347, 0.2014, 0.691], ["O", 0.6111, 0.0119, 0.8873], ["Ga", 0.1228, 0.65, 0.8827], ["Ga", 0.0483, 0.9336, 0.7795], ["Sc", 0.4021, 0.5497, 0.8238], ["O", 0.7967, 0.5826, 0.8524], ["O", 0.9558, 0.7247, 0.6929], ["O", 0.4148, 0.3963, 0.7996], ["Ga", 0.0067, 0.3595, 0.6665], ["O", 0.5114, 0.4984, 0.6425], ["O", 0.6677, 0.3425, 0.9628], ["Ga", 0.6657, 0.6705, 0.6644], ["O", 0.9895, 0.5091, 0.9625], ["O", 0.6579, 0.8131, 0.6438], ["Ga", 0.2461, 0.856, 0.729], ["Sc", 0.6076, 0.4397, 0.7833], ["O", 0.8414, 0.1632, 0.9639], ["O", 0.6495, 0.0097, 0.825], ["O", 0.206, 0.5423, 0.8977], ["O", 0.1719, 0.8563, 0.9656], ["O", 0.4709, 0.1344, 0.8506], ["O", 0.3296, 0.6682, 0.6421], ["Ga", 0.6103, 0.8462, 0.7113], ["O", 0.5992, 0.2361, 0.7925], ["O", 0.3186, 0.65, 0.965], ["O", 0.6832, 0.8447, 0.963], ["O", 0.6354, 0.5056, 0.6899], ["Ga", 0.219, 0.3771, 0.8889], ["O", 0.1015, 0.8705, 0.7471], ["Ga", 0.3169, 0.6819, 0.9272], ["O", 0.2388, 0.8289, 0.8603], ["Ga", 0.3334, 0.9946, 0.9436], ["Ga", 0.8271, 0.7452, 0.8305], ["O", 0.1448, 0.5362, 0.6914], ["O", 0.6605, 0.3348, 0.6432], ["O", 0.7534, 0.8046, 0.7011], ["Ga", 0.8317, 0.3819, 0.9401], ["O", 0.9936, 0.8546, 0.9131], ["O", 0.3325, 0.1784, 0.6435], ["O", 0.2472, 0.8533, 0.6895], ["Ga", 0.9371, 0.8567, 0.7182], ["O", 0.216, 0.7779, 0.9177], ["Sc", 0.484, 0.34, 0.9357], ["O", 0.9422, 0.5711, 0.9081], ["O", 0.0591, 0.5728, 0.8442], ["O", 0.3961, 0.4284, 0.906], ["O", 0.503, 0.4869, 0.9635], ["O", 0.0988, 0.0206, 0.699], ["O", 0.3438, 0.3275, 0.6918], ["O", 0.8616, 0.6901, 0.9624], ["O", 0.3486, 0.1624, 0.9635], ["O", 0.0, 0.5095, 0.6432], ["Ga", 0.3029, 0.291, 0.7672], ["O", 0.1537, 0.3181, 0.9632], ["Ga", 0.3062, 0.0198, 0.8721], ["Sc", 0.6219, 0.8754, 0.8606], ["O", 0.5094, 0.0085, 0.6426], ["Ga", 0.2695, 0.5635, 0.7217], ["Ga", 0.8304, 0.8319, 0.9397], ["O", 0.0105, 0.8156, 0.8122], ["Ga", 0.1554, 0.1874, 0.8318], ["O", 0.1381, 0.3132, 0.6452], ["Ga", 0.7891, 0.3061, 0.779], ["Ga", 0.5231, 0.6204, 0.9], ["Ga", 0.4846, 0.324, 0.6661], ["Ga", 0.8415, 0.1706, 0.8291], ["O", 0.971, 0.13, 0.8454], ["O", 0.0107, 0.234, 0.698], ["O", 0.8155, 0.6548, 0.6422], ["Ga", 0.8334, 0.1988, 0.7125], ["O", 0.3588, 0.9255, 0.7994], ["O", 0.6419, 0.386, 0.9035], ["Sc", 0.668, 0.0058, 0.931], ["O", 0.0848, 0.2072, 0.9053], ["O", 0.4616, 0.2912, 0.7477], ["O", 0.7071, 0.6744, 0.9115], ["Sc", 0.191, 0.7535, 0.8191], ["Ga", 0.004, 0.1641, 0.9435], ["Ga", 0.4162, 0.8219, 0.772], ["O", 0.2468, 0.374, 0.8476], ["O", 0.9165, 0.2645, 0.7947], ["Ga", 0.6477, 0.1535, 0.6649], ["O", 0.8045, 0.8586, 0.8578], ["O", 0.7336, 0.2407, 0.7415], ["Ga", 0.5302, 0.1707, 0.7308], ["O", 0.6217, 0.5703, 0.7494], ["O", 0.5054, 0.6553, 0.8598], ["O", 0.8388, 0.3432, 0.6881], ["O", 0.8786, 0.8868, 0.7578], ["O", 0.4939, 0.993, 0.9616], ["Ga", 0.8686, 0.4738, 0.8334], ["Sc", 0.8314, 0.5227, 0.6739], ["Ga", 0.7774, 0.5707, 0.8933], ["O", 0.8399, 0.9912, 0.9174], ["O", 0.4604, 0.6514, 0.7062], ["O", 0.0301, 0.9964, 0.6444], ["Ga", 0.6887, 0.7486, 0.7667]]}, "definitions": "The barrier for holes is the channel's valence edge less the insulator's, and that for electrons is the insulator's conduction edge less the channel's. By our own rule, the glass's valence edge passes over one filled level for every 20 anions, which in oxides usually puts it 0.2 to 0.7 eV under the highest, and with nitrogen can put it further. Its conduction edge passes over up to as many empty levels that are spread over fewer than ten atoms.", "run_times": ["r²SCAN and HSE06 on the channel's crystal (8 atoms): 8 s on 16 vCPUs (Intel Xeon).", "melt, quench and vibrations of the glass with PET-MAD, 6 runs (125 atoms): 1,047 to 1,181 s each on 4 vCPUs (Intel Xeon).", "r²SCAN relaxation of the glass in the DFT code, 6 runs (125 atoms): 151 to 430 s each on 16 vCPUs (AMD EPYC, Intel Xeon).", "levels of the glass in the DFT code, once with HSE06 and twice with dielectric-dependent PBE0, 6 runs (125 atoms): 502 to 1,189 s each on 16 vCPUs (AMD EPYC, Intel Xeon).", "melt and quench of the insulator on the channel with PET-MAD, 10 runs (290 atoms): 743 to 1,878 s each on 16 vCPUs (AMD EPYC, Intel Xeon).", "r²SCAN relaxation of the stack in the DFT code, 10 runs (386 atoms): 214 to 629 s each on 16 vCPUs (AMD EPYC, Intel Xeon)."]}